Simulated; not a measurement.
{"formula": "FrCe2Br8", "space_group": "P-1", "property": "effective masses", "method": {"name": "r²SCAN+U without spin–orbit coupling or phonons, as the bare bands' conductivity masses, averaged over each edge's carriers at 300 K", "program": "The DFT code and BoltzTraP2 26.3.1", "known_error": "Our tests don't cover masses that fail their checks, or that are from a gap under 0.1 eV."}, "notes": ["Carrier masses, by BoltzTraP2 on the DFT code's bands in r²SCAN+U without spin–orbit coupling, whose gap is 0.08 eV. They are averaged over the carriers in all of a band edge's valleys at 300 K, with one relaxation time. Below, k is in the reciprocal axes of the conventional cell. The figures in these notes are only a guide, and aren't given as values.", "Values are capped at 50 mₑ. A heavier mass is only rough, and the interpolation's noise can make it far too light.", "These masses can depend strongly on the U, and with the same U two codes differed by a quarter in one of our tests. Real carriers in such a crystal may hop as small polarons, which are left out.", "The remaining notes are on the crystal's structure and ground state.", "Nearly all the compounds of Fr from which the hull is built are copies of like elements' compounds, so a missing competing phase is likelier than usual.", "An order of f orbitals can distort a crystal far more here than it really does.", "In our tests on UO₂, CeO₂ and CeF₃, the gap in r²SCAN+U was about 1 to 3 eV too narrow (against the measured gaps in Chen and Kaltsoyannis, J. Phys. Chem. C 126, 11426, 2022; Lukens et al., Chemical Science, 2023; and Itoh et al., Journal of Luminescence, 2009).", "r²SCAN+U can choose the wrong magnetic order, or give one to a crystal that really has none."], "caution": "Some of these results are doubtful; see the notes after them.", "structure": {"cell": {"a": 7.086, "b": 7.143, "c": 9.307, "alpha": 92.28, "beta": 110.12, "gamma": 101.71}, "sites": [["Fr", "1a", 0, 0, 0], ["Ce", "2i", 0.229, 0.3093, 0.56], ["Br", "2i", 0.0771, 0.5872, 0.7119], ["Br", "2i", 0.1576, 0.9178, 0.4111], ["Br", "2i", 0.434, 0.3426, 0.3309], ["Br", "2i", 0.4364, 0.1876, 0.835]], "relaxed_in": "r²SCAN+U (U = 1 eV on Ce)", "starting_structure": "a guess, made by putting other elements into another crystal's structure, with its cell estimated from like compounds, by learned potentials and a fit to DFT's volumes"}, "values": {"electron_mass_mₑ": null, "hole_mass_mₑ": null}, "ground_state": {"method": "r²SCAN+U", "program": "dft", "energy_above_hull_meV_per_atom": 45, "magnetic_order": "ferromagnetic", "kind_of_order_is_decided_in_this_method": false}, "notes_on_the_results": {"notes": ["Electrons, whose edge lies at the zone-boundary point k = (−0.5, 0.5, 0.5): 17.6 mₑ at 2° from a, 98 at 7° from the normal to the ac plane and 4900 normal to the ab plane, with a harmonic mean of 44.6. Their density-of-states mass, that of one band with both spins which would hold as many carriers as all their valleys do, is 11.5 mₑ. At the edge's own wavevector, the next band of its spin lies 1.10 eV higher. Among the states within 0.1 eV of the edge, that vertical distance falls to about 1.02 eV. The other spin's edge lies about 1.63 eV higher.", "Holes, whose edge lies at the zone-boundary point k = (0, 0, 0.5): 29.0 mₑ at 9° from a, 200 at 3° from b and 4600 normal to the ab plane, with a harmonic mean of 75. Their density-of-states mass, that of one band with both spins which would hold as many carriers as all their valleys do, is 11.6 mₑ. At the edge's own wavevector, the next band of its spin lies 0.57 eV lower. Among the states within 0.1 eV of the edge, that vertical distance falls to about 0.52 eV. The other spin's edge lies about 0.54 eV lower.", "With a gap under 0.1 eV the masses are unsure, since a slight error in the levels could close it, or change a light mass greatly.", "The remaining notes are on the crystal's structure and ground state.", "The crystal's relaxation began in space group C2/m with 11 atoms in the primitive cell, and didn't keep that symmetry.", "The magnetic order is undecided, since the lowest states are too close to rank with confidence."]}, "run_times": {"this_property": ["r²SCAN+U single point with band energies, 5 runs (11 atoms, 280 k-points, spin-polarised): from 4.0 min (bands at 66 k-points) to 7.9 min (bands at 320 k-points) on 16 vCPUs (Intel Xeon), summing to 30 min.", "BoltzTraP2, band interpolation and Boltzmann transport (11 atoms, 2 bands, 100 irreducible k-points): 2 s on 4 vCPUs (AMD EPYC).", "Together these used 8.0 vCPU-hours."]}}